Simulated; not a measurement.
{"formula": "YCo9Al2", "space_group": "P4/mbm", "property": "plasma frequency and Fermi velocity", "method": {"name": "r²SCAN", "program": "The DFT code and BoltzTraP2 26.3.1", "known_error": "In our tests on 28 metals, its plasma frequencies missed the measured ones by 13% in the median and were mostly too high, most of all in the magnets Fe and FeSn, at 1.7 and 2.6 times the measured."}, "notes": ["BoltzTraP2 interpolated the bands from 1170 irreducible k-points. The sums over the Fermi surface are at 300 K, without spin–orbit coupling. The plasma frequency is Drude's, unscreened. All electrons are taken to have one mean free path λ, which isn't calculated. Correlations that make electrons heavier are left out.", "These are the figures of the magnetic order that is given, and can change much with that order.", "The remaining notes are on the crystal's structure and ground state.", "r²SCAN puts the magnetic metals Cr, Fe and Co too low in energy beside many of their compounds, so one that has been made can seem unstable, most of all where that element is among its competing phases.", "r²SCAN can give a metal moments that are too large, or that the real one lacks, and can choose the wrong order."], "values": {"plasma_frequency_eV": 3.53, "rms_fermi_velocity_1e5_m_per_s": 2.52, "resistivity_times_mean_free_path_1e-16_ohm_m2": 14.7, "lowest_plasma_frequency_eV": 2.96, "highest_plasma_frequency_eV": 3.78, "resistivity_times_mean_free_path_along_best_axis_1e-16_ohm_m2": 13.1, "resistivity_times_mean_free_path_along_worst_axis_1e-16_ohm_m2": 19.6, "spin_polarisation_of_current_percent": 67}, "structure": {"cell": {"a": 7.95, "c": 4.811}, "sites": [["Y", "2a", 0, 0, 0], ["Co", "2c", 0, 0.5, 0.5], ["Co", "8j", 0.0698, 0.2093, 0.5], ["Co", "8k", 0.1759, 0.6759, 0.2337], ["Al", "4g", 0.3798, 0.8798, 0]], "relaxed_in": "r²SCAN", "starting_structure": "a calculated one from the Alexandria database"}, "ground_state": {"method": "r²SCAN", "program": "dft", "energy_above_hull_meV_per_atom": 49, "magnetic_order": "ferromagnetic"}, "notes_on_the_results": {"notes": ["The plasma frequency is 3.78 eV in the ab plane and 2.96 along c, with a root mean square of 3.53.", "The resistivity times λ is 13.1 × 10⁻¹⁶ Ω m² in the ab plane and 19.6 along c, with a harmonic mean of 14.7.", "The mean plasma frequency is 3.22 eV for the majority spin and 1.44 eV for the minority spin, which add in squares. In these sums the two spins have 0.16 and 0.79 states per eV and atom, with root-mean-square velocities of 5.67 and 1.13 × 10⁵ m/s. With one relaxation time, the current's spin polarisation is 67%, in favour of the majority spin."]}, "run_times": {"this_property": ["r²SCAN single point with band energies, 20 runs (24 atoms, 300 k-points, spin-polarised): from 73 s (bands at 36 k-points) to 3.7 min (bands at 160 k-points) on 16 vCPUs (Intel Xeon), summing to 43 min.", "BoltzTraP2, band interpolation and Boltzmann transport, 5 runs (24 atoms): from 9 s (35 bands, 36 irreducible k-points) to 35 s (38 bands, 1,170 irreducible k-points) on 4 vCPUs (AMD EPYC), summing to 94 s.", "Together these used 12 vCPU-hours."]}}